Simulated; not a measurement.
{"formula": "CaAg6Ga6", "space_group": "Immm", "property": "electric field gradients and quadrupole couplings", "method": {"name": "r²SCAN", "program": "dft", "known_error": "In our tests on 74 crystals, 83 quadrupole couplings of various elements lay typically 10% from the measured ones, and within 25% four times in five, though small ones can be far off."}, "notes": ["The gradients are for atoms at rest. Vzz is the tensor's principal value of largest size. A coupling is the size of eQVzz/h, for the isotope's tabulated quadrupole moment Q (Stone, IAEA, INDC(NDS)-0833, 2021). A site's number counts its element's sites in the structure's order."], "caution": "Some of these results are doubtful; see the notes after them.", "values": {"sites": {"Ca": {"Vzz_1e21_V_per_m2": 0.33, "asymmetry": 0.03, "isotope": "43Ca", "quadrupole_coupling_size_MHz": 0.322, "highest_NQR_line_MHz": 0.069}, "Ag1": {"Vzz_1e21_V_per_m2": null}, "Ag2": {"Vzz_1e21_V_per_m2": -1.16, "asymmetry": 0.67}, "Ag3": {"Vzz_1e21_V_per_m2": 2.13, "asymmetry": 0.32}, "Ga1": {"Vzz_1e21_V_per_m2": -2.21, "asymmetry": 0.63, "Vzz_axis": "along a", "isotope": "69Ga", "quadrupole_coupling_size_MHz": 9.15, "highest_NQR_line_MHz": 4.87}, "Ga2": {"Vzz_1e21_V_per_m2": 2.84, "asymmetry": 0.71, "Vzz_axis": "at 86° to its shortest bond (to Ga)", "isotope": "69Ga", "quadrupole_coupling_size_MHz": 11.7, "highest_NQR_line_MHz": 6.34}}}, "structure": {"cell": {"a": 5.262, "b": 9.284, "c": 9.482}, "sites": [["Ca", "2a", 0, 0, 0], ["Ag", "4g", 0, 0.3476, 0], ["Ag", "4i", 0, 0, 0.3506], ["Ag", "4j", 0.5, 0, 0.2155], ["Ga", "4h", 0, 0.2875, 0.5], ["Ga", "8k", 0.25, 0.25, 0.25]], "relaxed_in": "r²SCAN", "starting_structure": "a calculated one from the Alexandria database"}, "ground_state": {"method": "r²SCAN", "program": "dft", "energy_above_hull_meV_per_atom": 80, "magnetic_order": "none"}, "notes_on_the_results": {"notes": ["In 10²¹ V/m², Vzz comes out as −0.46 (asymmetry 0.71) at Ag1. That isn't given as a value, since it changes much with the k-points.", "At Ga2, a coarser mesh of k-points changes the gradient by 7%.", "By Löwdin's projections, Ga1's p orbital along the axis of Vzz holds 0.83 electrons, and the two across it 0.78 each on average; Ga2's p orbital along the axis of Vzz holds 0.78 electrons, and the two across it 0.86 each on average. These counts move charge from anions to cations, so they compare only between sites with like neighbours, and to about 0.03 electron. In our tests an imbalance of under 0.2 electron followed the gradient poorly.", "At Ca, Ag2 and Ag3, a coarser mesh of k-points may change the gradient by up to a quarter, or by 0.04 × 10²¹ V/m² where it is small."]}, "run_times": {"this_property": ["r²SCAN single point with electric field gradients, 2 runs (13 atoms): 13 s (384 k-points) and 36 s (864 k-points) on 16 vCPUs (Intel Xeon).", "r²SCAN single point (13 atoms, 384 k-points): 11 s on 16 vCPUs (AMD EPYC).", "Together these used 16 vCPU-minutes."]}}